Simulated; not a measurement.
{"material": "amorphous Ge₃₀Sb₁₀Se₆₀", "family": "selector and phase-change alloys", "design": {"base": "Se", "second": "Sb", "second_percent": 10, "third": "Ge", "third_percent": 30, "fourth": null, "fourth_percent": 0}, "nominal_atomic_percent": {"Ge": 30.0, "Sb": 10.0, "Se": 60.0}, "method": "One cell of this glass, which learned potentials quenched from the melt and DFT then relaxed. One cell's values scatter about the glass's. The melts were cooled under a load, which was chosen to bring six trial glasses near their measured densities. So fast a quench leaves more disorder than a real glass has, and the composition may really crystallise or unmix. VASP then calculated the cells in r²SCAN+rVV10 at one k-point, without spin. A cell counts as relaxed if no force is over 0.15 eV/Å. A learned potential proposes how the ions follow a strain or a field, and directions in which it slides are pinned. That can leave one cell's modulus a fifth too high. The moduli are Voigt's averages, an upper bound. Neighbours are counted within 0.4 Å of the sum of their covalent radii but not across four-membered rings, and their means are over the atoms. The mean bond length averages each kind of bond's median. The formation energy is from the elements' crystals and molecules, whose runs had their own cutoff and k-meshes, with no correction. The electrons' responses are plain r²SCAN's. The spectrum is of independent electrons on a finer mesh, with the empty bands raised by HSE06's shift. Tauc's line is fitted where α is 100,000 to 400,000 per cm. The index is at 1550 nm, from that spectrum alone. The index leaves out the defects' absorption, below the Tauc gap or under 0.25 eV in r²SCAN. A nearly gapless cell's index can be a fifth from the others'.", "check_against_measurements": {"summary": "Against measurements on chalcogenide films and glasses, this method's mean error, and its root-mean-square error in a change, were: density 3% low and 4% (32 cases, and 1 with no value); Young's modulus 14% low and 20% (32 cases); index 7% high and 11% (18 cases); dielectric constant κ 4% high and 24% (8 cases, and 2 with no value); Tauc gap 22% low and 29% (27 cases). Over amorphous materials of all sorts, they were 1% high and 2% for 50 bond lengths, and 1% high and 13% for 53 coordination numbers. Between like materials the Tauc gap did no better than predicting no change. There were too few cases to judge dielectric constant κ. No formation energy or thermal conductivity was compared.", "properties": {"density": {"bar": "met", "least_change_taken_as_resolved": "10%"}, "Young's modulus": {"bar": "missed, with an error in a change of 20%, against a bar of 13% and 44% for predicting no change", "least_change_taken_as_resolved": "22%"}, "refractive index": {"bar": "missed, with an error in a change of 11%, against a bar of 3.5% and 22% for predicting no change", "least_change_taken_as_resolved": "13%"}, "mean bond length": {"bar": "missed, with an error in a change of 2.7% among films, against a bar of 2% and 22% for predicting no change", "least_change_taken_as_resolved": "4%"}, "mean coordination number": {"bar": "missed, with an error in a change of 13% (15% among films), against a bar of 10% and 69% for predicting no change", "least_change_taken_as_resolved": "17%"}}, "failed": {"Tauc gap, between like materials": "an error in a change of 29%, against a bar of 9% and 24% for predicting no change"}}, "atoms_in_the_cell": {"Ge": 30, "Sb": 10, "Se": 60}, "density_g_per_cm3": 4.614, "youngs_modulus_gpa": 19.17, "mean_coordination": 2.74, "mean_bond_length_angstrom": 2.454, "formation_energy_ev_per_atom": -0.182, "bulk_modulus_gpa": 17.331, "shear_modulus_gpa": 7.286, "failures": [], "structure_from_the_learned_potential": {"cubic_cell_side_angstrom": 14.258, "positions_angstrom": {"Ge": [[11.688, 4.831, 13.399], [9.561, 12.817, 7.06], [12.536, 11.179, 13.722], [3.006, 11.292, 12.329], [5.526, 9.634, 11.523], [2.318, 12.635, 7.965], [10.641, 0.318, 13.234], [13.633, 6.814, 7.736], [1.301, 12.599, 4.401], [9.92, 6.637, 6.4], [8.338, 13.505, 10.653], [10.175, 10.071, 2.014], [11.327, 0.612, 4.889], [6.829, 9.763, 0.501], [1.304, 4.889, 12.416], [3.702, 2.555, 5.825], [3.55, 4.253, 9.377], [10.326, 12.161, 13.304], [11.832, 3.395, 6.259], [4.094, 9.153, 3.39], [0.937, 7.6, 4.263], [4.338, 1.381, 0.088], [3.85, 5.986, 5.858], [0.59, 1.178, 8.863], [7.066, 5.136, 8.996], [5.04, 4.602, 12.925], [1.586, 13.325, 0.741], [0.991, 12.356, 10.997], [5.719, 1.538, 2.83], [3.84, 12.547, 4.903]], "Sb": [[12.997, 1.218, 12.324], [8.702, 2.783, 0.667], [7.816, 7.595, 3.57], [11.091, 5.854, 10.032], [14.149, 4.343, 3.728], [12.36, 11.048, 4.938], [5.964, 5.649, 2.364], [7.085, 1.415, 8.269], [8.336, 9.327, 8.71], [13.909, 7.827, 13.252]], "Se": [[9.218, 11.399, 11.337], [11.585, 8.108, 7.103], [1.743, 9.33, 2.903], [5.495, 4.354, 5.535], [0.843, 8.348, 6.467], [13.967, 4.508, 6.364], [7.806, 3.084, 10.067], [1.866, 3.224, 10.812], [12.528, 13.308, 3.61], [4.932, 8.035, 1.448], [7.807, 7.553, 6.847], [9.128, 11.962, 1.072], [9.926, 10.239, 4.338], [9.79, 5.994, 4.15], [6.92, 5.385, 14.162], [13.93, 4.372, 14.14], [2.466, 11.192, 0.463], [8.485, 0.818, 12.403], [5.318, 11.173, 3.521], [13.546, 10.021, 11.918], [13.492, 13.331, 0.045], [0.568, 6.695, 11.109], [8.659, 6.5, 10.449], [4.647, 8.21, 5.531], [5.405, 11.837, 12.389], [13.234, 6.694, 3.236], [3.325, 8.921, 11.94], [6.144, 13.803, 9.852], [12.215, 1.214, 7.043], [4.286, 2.235, 8.294], [1.752, 0.184, 2.787], [2.646, 5.953, 7.951], [4.374, 11.865, 7.13], [1.305, 14.164, 6.452], [11.404, 7.119, 12.706], [5.234, 0.583, 5.007], [10.342, 4.809, 1.08], [11.765, 11.96, 7.294], [12.503, 9.821, 1.437], [9.635, 0.209, 8.872], [7.761, 11.36, 7.066], [5.031, 5.667, 10.733], [10.569, 1.04, 1.235], [5.793, 9.197, 9.196], [0.965, 10.981, 8.924], [8.891, 8.196, 1.207], [3.026, 5.355, 13.993], [12.973, 14.221, 10.115], [2.387, 5.661, 3.908], [5.348, 2.319, 12.421], [2.36, 0.568, 13.345], [7.191, 8.515, 12.687], [2.524, 14.062, 9.878], [4.001, 2.905, 1.896], [11.349, 2.875, 3.95], [11.097, 3.562, 11.48], [9.078, 14.208, 5.176], [5.853, 14.127, 1.147], [7.686, 2.926, 3.12], [10.102, 4.48, 7.57]]}}, "structure_relaxed_by_dft": {"cubic_cell_side_angstrom": 14.306, "positions_angstrom": {"Ge": [[11.454, 5.012, 13.944], [9.664, 12.581, 7.081], [12.545, 11.167, 13.767], [2.733, 11.429, 12.274], [5.354, 9.707, 11.537], [2.159, 12.727, 7.844], [10.744, 0.352, 12.988], [13.825, 6.456, 7.798], [0.93, 12.737, 4.332], [10.136, 6.494, 6.452], [8.409, 13.485, 10.575], [10.176, 10.194, 2.046], [11.048, 0.526, 4.33], [6.701, 9.884, 0.576], [0.797, 4.302, 12.455], [3.883, 2.662, 5.844], [3.896, 4.234, 9.295], [10.368, 12.225, 13.306], [12.142, 3.326, 6.019], [4.291, 9.297, 3.62], [1.178, 7.688, 4.552], [4.246, 1.325, 0.131], [4.144, 6.096, 5.885], [1.18, 1.812, 8.754], [7.261, 5.176, 9.174], [4.744, 4.492, 13.028], [1.406, 13.353, 0.742], [0.819, 12.677, 10.918], [5.724, 1.447, 2.869], [3.734, 12.678, 4.75]], "Sb": [[13.061, 1.729, 12.217], [8.532, 2.698, 0.587], [7.843, 7.648, 3.691], [11.254, 5.876, 10.392], [14.092, 4.61, 3.429], [12.407, 10.684, 5.106], [5.854, 5.814, 2.348], [7.53, 1.409, 8.109], [8.407, 9.184, 8.931], [13.986, 7.74, 13.283]], "Se": [[9.108, 11.369, 11.442], [11.817, 7.924, 7.202], [1.951, 9.628, 3.442], [5.755, 4.436, 5.56], [1.031, 8.22, 6.819], [14.282, 4.39, 6.24], [8.164, 3.059, 9.978], [2.201, 3.231, 10.615], [12.557, 12.861, 3.713], [4.836, 8.182, 1.543], [8.008, 7.362, 7.037], [9.215, 12.141, 1.098], [9.94, 10.084, 4.386], [9.813, 6.023, 4.151], [6.645, 5.34, 14.21], [13.56, 4.674, 0.539], [2.382, 11.252, 0.429], [8.464, 0.719, 12.356], [5.553, 11.251, 3.661], [13.608, 10.015, 11.983], [13.403, 13.318, 0.046], [0.386, 6.433, 11.2], [8.774, 6.386, 10.812], [5.013, 8.3, 5.676], [5.138, 11.991, 12.137], [13.439, 7.126, 3.519], [3.093, 9.055, 11.829], [6.314, 13.892, 9.595], [12.116, 1.071, 6.544], [4.696, 2.234, 8.228], [1.44, 0.267, 2.735], [2.943, 5.956, 7.958], [4.119, 11.788, 6.977], [1.182, 14.255, 6.303], [11.368, 7.215, 12.859], [5.309, 0.633, 5.077], [9.686, 4.985, 1.153], [11.828, 11.712, 7.422], [12.419, 9.715, 1.361], [9.902, 14.306, 8.875], [7.806, 11.178, 7.375], [5.133, 5.581, 10.891], [10.784, 1.378, 0.845], [5.824, 9.001, 9.294], [0.834, 11.132, 8.957], [8.754, 8.379, 1.277], [2.655, 4.959, 14.016], [13.194, 1.522, 9.705], [2.666, 5.868, 4.028], [5.329, 2.238, 12.546], [2.251, 0.577, 13.411], [6.974, 8.603, 12.804], [2.557, 14.147, 9.75], [4.019, 2.86, 1.962], [11.775, 3.5, 3.676], [11.059, 3.633, 11.997], [8.99, 13.73, 5.179], [5.673, 14.046, 1.203], [7.793, 2.623, 3.106], [10.458, 4.331, 7.467]]}}, "run_times": ["melt and quench on a learned NEP in LAMMPS, and an anneal on PET-MAD-S 1.6, 6 runs (100 atoms): 784 to 917 s each on 4 vCPUs (AMD EPYC, Intel Xeon).", "r²SCAN+rVV10 relaxation in VASP, 6 runs (100 atoms): 1,057 to 1,632 s each on 16 vCPUs (AMD EPYC).", "r²SCAN response to a field in VASP, 4 runs (100 atoms): 1,348 to 2,447 s each on 16 vCPUs (AMD EPYC, Intel Xeon).", "r²SCAN+rVV10 force constants in VASP, 3 runs (100 atoms): 590 to 809 s each on 16 vCPUs (AMD EPYC, Intel Xeon).", "r²SCAN+rVV10 elastic constants in VASP, 6 runs (100 atoms): 814 to 1,536 s each on 16 vCPUs (AMD EPYC, Intel Xeon).", "HSE06 levels in VASP, 4 runs (100 atoms): 140 to 234 s each on 16 vCPUs (AMD EPYC, Intel Xeon).", "r²SCAN optical spectrum in VASP, 4 runs (100 atoms): 343 to 586 s each on 16 vCPUs (AMD EPYC, Intel Xeon).", "r²SCAN+rVV10 force constants in VASP, with no result: 280 s on 16 vCPUs (Intel Xeon)."]}